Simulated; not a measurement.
{"formula": "Ru5Al4Sn", "space_group": "P4/mmm", "property": "Bader charges", "method": {"name": "r²SCAN, with Bader's analysis of the density", "program": "our DFT code", "known_error": "In our tests on over 100 crystals, our DFT code's and VASP's mean charges of an element differed by 0.01 e in the median, and by about 0.3 e at most, in perchlorates, where our DFT code's match a calculation with all the electrons."}, "notes": ["Sites are numbered by element in the order of the structure's list, and are given only where an element's atoms differ by 0.05 e or more.", "A Bader charge is not an oxidation state: in a salt it's usually smaller, and in an alloy it also counts how the atoms share the space.", "Our own script averages the atoms' charges, and gives any maximum of the density on a bond between two like atoms of a non-metal or metalloid to those atoms.", "Electrons between the atoms, as in an electride, count as an atom's unless the density has a maximum there.", "The values leave out spin–orbit coupling."], "values": {"mean_charges_e": {"Ru": -1.77, "Al": 2.03, "Sn": 0.7}, "charges_of_unlike_sites_e": {"Ru1": -2.02, "Ru2": -2.07, "Ru3": -1.33}, "mean_basin_volumes_Å3": {"Ru": 20.8, "Al": 5.2, "Sn": 14.1}}, "structure": {"cell": {"a": 3.032, "c": 15.09}, "sites": [["Ru", "1a", 0, 0, 0], ["Ru", "2g", 0, 0, 0.1946], ["Ru", "2g", 0, 0, 0.3912], ["Al", "2h", 0.5, 0.5, 0.0973], ["Al", "2h", 0.5, 0.5, 0.2906], ["Sn", "1d", 0.5, 0.5, 0.5]], "relaxed_in": "r²SCAN", "starting_structure": "a calculated one from the Alexandria database"}, "ground_state": {"method": "r²SCAN", "program": "our DFT code", "energy_above_hull_meV_per_atom": 22, "magnetic_order": "none"}, "run_times": {"this_property": ["Our DFT code, r²SCAN single point with Bader charges (10 atoms, 676 k-points): 22 s on 4 vCPUs (AMD EPYC)."]}}